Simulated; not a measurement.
{"formula": "K2PuI4Cl2", "space_group": "C2/m", "property": "magnetic ground state among collinear orders", "method": {"name": "r²SCAN+rVV10", "program": "dft", "known_error": "On compounds of Ce, Yb and the actinides in our tests, it told rightly whether a magnet has a net moment or is an antiferromagnet in 29 of 41, and gave moments to 30 of 43 that have no magnetic order."}, "notes": ["The moments are spins alone, and a site's is that within a sphere whose radius is about 0.4 of its atom's shortest bond.", "The values with spin–orbit coupling rest on a further run, with no atom moved and the spins started along c. All the others leave it out. A small change in an actinide's spin doesn't show that the coupling matters little.", "A partly filled 5f shell has several states in r²SCAN, and a calculation can end in one that is up to 0.1 eV per atom above the lowest, with another gap and another ranking of the magnetic orders.", "The moments on plutonium are the spins alone, without the orbital moment, which opposes the spin and is usually as large or larger. The real moments on plutonium, and their order, may be quite different, or they may vanish.", "r²SCAN puts the filled 5f levels of plutonium too high and the empty ones too low, so the real gap may be much wider than r²SCAN's, as it was by 1.5 to 2 eV in our tests of three dioxides."], "caution": "Some of these results are doubtful; see the notes after them.", "structure": {"cell": {"a": 13.215, "b": 8.122, "c": 8.2, "beta": 129.2}, "sites": [["K", "4i", 0.2513, 0, 0.7888], ["Pu", "2a", 0, 0, 0], ["I", "8j", 0.042, 0.2559, 0.2992], ["Cl", "4i", 0.243, 0, 0.1645]], "relaxed_in": "r²SCAN+rVV10", "starting_structure": "a calculated one, made by putting other elements into a structure from the Materials Project or the Crystallography Open Database and relaxing it with the learned potential PET-OMat"}, "values": {"magnetic_order": "antiferromagnetic", "kind_of_order_is_decided_in_this_method": true, "net_moment_μB_per_formula_unit": 0.0, "site_moments_μB": {"Pu": [4.01, -4.01], "I": [0.05, -0.05]}, "with_spin_orbit": {"sizes_of_spin_moments_μB": {"Pu": 3.82}}, "without_it_on_the_same_k_points": {"sizes_of_spin_moments_μB": {"Pu": 4.01}}, "list_of_orders": [{"order": "the ground state's order (spins opposed in half of the Pu–Pu pairs at 7.68 Å and half at 7.76 Å)", "energy_meV_per_magnetic_atom": -2.5}, {"order": "parallel spins", "energy_meV_per_magnetic_atom": 0}, {"order": "spins opposed in all of the Pu–Pu pairs at 7.68 Å and all at 7.76 Å", "energy_meV_per_magnetic_atom": 0.6}, {"order": "spins opposed in all of the Pu–Pu pairs at 7.68 Å and none at 7.76 Å", "energy_meV_per_magnetic_atom": 1.0}]}, "ground_state": {"method": "r²SCAN+rVV10", "program": "dft", "energy_above_hull_meV_per_atom": 59}, "notes_on_the_results": {"notes": ["By their coarse meshes of k-points, the list's energies can be several meV off.", "Spins are opposed in half of the Pu–Pu pairs at 7.68 Å and in half at 7.76 Å. The spins form alternating (1 1 −1) layers, 5.8 Å apart. With its spins parallel, the net moment is 4.00 μB per formula unit, which counts the spin outside the spheres too.", "This is the lowest state found from nine collinear starts. The list's distances and energies, per Pu, are from rougher runs with fewer k-points, on the structure relaxed from parallel spins. With the full k-points, and relaxed only where that promised a gain, this state lies 2.5 meV per Pu below parallel spins. Relaxing this order promised next to no gain, so its structure is the one to which the parallel start relaxed. The list leaves out further states, from +2.1 up."]}}